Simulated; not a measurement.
{"formula": "Y3CuO6", "space_group": "P-1", "property": "point defect", "of": {"defect": "interstitial H"}, "method": {"name": "DD-RSH-CAM supercell at one k-point, with the atoms held where r²SCAN left them after a search in PBEsol, and corrected for its size", "program": "VASP 6.6.1, with our DFT code for the band gap and the permittivities, and pydefect 0.10.1 for the correction", "known_error": "This sort of defect wasn't checked systematically, but donors' levels deeper than 0.1 eV were 0.4 eV from measured ones on average, and anion vacancies' 0.2 eV."}, "notes": ["Charges from +1 to −1 were calculated, in a supercell of 60 atoms whose images lie 9.9 Å apart. There, at one mean-value k-point, away from Γ, VASP relaxed ten defect structures with PBEsol, and then, with r²SCAN, the best at each charge that the defect held. A relaxation stops, often at its first step in the second functional, once it is predicted to gain under 4 meV more in the first or 8 meV in the second, and that gain is counted. One that runs out of steps may have up to 50 meV left. The size correction (after Kumagai and Oba) uses a static permittivity of 12 to 21 by axis.", "Only its likeliest places were calculated, so a lower one may have been missed. Only the nearest neighbours are listed, so longer bonds may be left out.", "The remaining notes are on the crystal's structure and ground state.", "In our tests on oxides and fluorides of Cu or Ag that is beyond divalent, the gap in r²SCAN was typically 45 to 65% narrower than HSE06's, which may itself be too wide."], "caution": "Some of these results are doubtful; see the notes after them.", "values": {"host_band_gap_eV": 3.57, "stable_charges": null, "transition_levels": [{"charges": "+1/0", "above_valence_band_eV": null, "below_conduction_band_eV": null}]}, "structure": {"cell": {"a": 3.579, "b": 5.394, "c": 6.826, "alpha": 91.11, "beta": 102.29, "gamma": 91.53}, "sites": [["Y", "1a", 0, 0, 0], ["Y", "2i", 0.3908, 0.468, 0.73], ["Cu", "1b", 0, 0, 0.5], ["O", "2i", 0.1236, 0.8049, 0.302], ["O", "2i", 0.1499, 0.2904, 0.388], ["O", "2i", 0.4798, 0.7428, 0.9788]], "relaxed_in": "r²SCAN", "starting_structure": "a calculated one from the Open Quantum Materials Database"}, "ground_state": {"method": "r²SCAN", "program": "our DFT code", "energy_above_hull_meV_per_atom": 20, "magnetic_order": "none"}, "notes_on_the_results": {"notes": ["VASP then ran DD-RSH-CAM on two of the defect's structures and on the perfect cell, with the atoms held. Those are the states that were stable in r²SCAN or might become so, and the hybrid hasn't tested any other charge. The valence-band top is the perfect cell's highest level, moved by r²SCAN's step from its k-point to the true top, and the gap of 3.6 eV is DD-RSH-CAM's by our DFT code. DD-RSH-CAM's share of exact exchange falls from 100% at short range to 19% at long range, which is the inverse of the crystal's electronic permittivity, and is half way between at 0.3 Å. In our tests DD-RSH-CAM gives Cu₂O its measured gap, but makes those of CuCl, CuBr and CuI 0.5 to 0.8 eV too wide.", "As the Fermi level rises through the gap, the defect's charge seems to go from +1 to 0. (+1/0) isn't settled, and came out 0.16 eV above the valence-band top and 3.40 eV below the conduction-band bottom. No negative state was found to be stable in the gap.", "Counting from the valence-band top, the study from r²SCAN's energies, in HSE06's gap of 2.3 eV, has (+1/0) at 1.45 eV. That puts (+1/0) 0.81 eV below HSE06's conduction-band bottom.", "At a charge of +1, it has 1 O at 0.98 Å. At a charge of 0, with one unpaired electron and 54% of the atoms' spin on six Cu, it has 1 O at 0.98 Å.", "At a charge of 0 the host's own atoms have taken moments in the hybrid, which the runs without spin lack. That can make it far too stable, so these levels and energies can't be trusted."]}, "run_times": {"this_property": ["Our DFT code, r²SCAN DFPT permittivity and Born charges with their ground state (10 atoms, 192 k-points, further k-points of its own for the field's response): 23 s on 16 vCPUs (AMD EPYC).", "Our DFT code, RPA@r²SCAN dielectric matrix at one q-point with its ground state (10 atoms, 4 k-points, 1,155 empty bands, 150 eV screening cutoff): 15 s on 16 vCPUs (AMD EPYC).", "Our DFT code, DD-RSH-CAM single point (10 atoms, 128 k-points): 2.1 min on 16 vCPUs (AMD EPYC).", "Our DFT code, DD-RSH-CAM's screened stand-in single point with band energies (10 atoms, 128 k-points, bands at 1 k-point): 2.2 min on 16 vCPUs (AMD EPYC).", "Our DFT code, r²SCAN single point (10 atoms, 84 k-points): 9 s on 4 vCPUs (AMD EPYC).", "Our DFT code, HSE06 single point with band energies (10 atoms, 128 k-points, bands at 1 k-point): 2.6 min on 16 vCPUs (AMD EPYC).", "Our DFT code, r²SCAN single point with band energies (10 atoms, 144 k-points, bands at 4 k-points): 10 s on 4 vCPUs (AMD EPYC).", "Our DFT code, r²SCAN DFPT Γ-point phonons, permittivity and Born charges with their ground state (10 atoms, 192 k-points, further k-points of its own for the field's response): 38 s on 16 vCPUs (Intel Xeon).", "pydefect, finite-size charge corrections, 11 runs: 2 to 3 s each on 4 vCPUs, summing to 25 s.", "Its runs, timed or not, include those on the perfect crystal, and the semilocal search for the defect's structures."]}}